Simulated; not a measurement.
{"formula": "Ti3Te3S", "space_group": "P2_1/m", "property": "relaxed structure and formation energy", "method": {"name": "r²SCAN", "program": "dft", "known_error": "On compounds other than oxides and halides in our tests, it missed measured formation enthalpies by 0.06 eV per atom and volumes by 1.6% on average. Its competing phases and elements may have used any of our builds. Put on one zero, their energies agreed within 0.13 meV per atom in nine of ten, but about one magnetic run in fifty ended in another state."}, "notes": ["A learned potential took the relaxation's first steps, and DFT finished it. No distortion of lower symmetry was looked for, except any that an order of spins or orbitals brings, so the crystal may be unstable against one.", "The values with spin–orbit coupling rest on a further run, with no atom moved and the spins started along c. All the others leave it out.", "The hull is built from a list of measured and predicted phases of these elements, in the same method. Most of those were relaxed by a learned potential and then loosely by DFT, which in a few left the potential's cell as it was.", "In our tests the cohesive energies of 22 transition metals missed by 0.4 eV per atom on average, and a compound carries its elements' errors in proportion.", "The states at the Fermi level are averaged over about 0.1 eV.", "A label such as Ti1 counts that element's sites, in the structure's order.", "Our list of phases has no other structure of this formula, so none was compared.", "Without a U, r²SCAN can turn an insulating sulfide or selenide with moments into a metal, as r²SCAN did GaV₄S₈ in our tests, though most such metals had no gap in HSE06 either.", "r²SCAN can give a metal moments that are too large, or that the real one lacks, and can choose the wrong order."], "caution": "Some of these results are doubtful; see the notes after them.", "values": {"formation_energy_eV_per_atom": -0.996, "energy_above_hull_meV_per_atom": 89, "cohesive_energy_eV_per_atom": 4.4, "band_gap_eV": 0.0, "states_at_fermi_level_per_eV_per_atom": 0.44, "unenhanced_sommerfeld_coefficient_mJ_per_K2_per_mol_of_atoms": 1.04, "density_g_per_cm3": 5.88, "volume_Å3_per_atom": 22.52, "magnetic_order": "ferrimagnetic", "kind_of_order_is_decided_in_this_method": false, "net_moment_μB_per_formula_unit": 0.97, "formation_energy_with_spin_orbit_eV_per_atom": -0.992, "band_gap_with_spin_orbit_eV": 0.0, "states_at_fermi_level_with_spin_orbit_per_eV_per_atom": 0.44, "dimensions_of_bonding": 3, "is_polar": false, "nearest_neighbours_Å": {"Ti–S": 2.4, "Ti–Te": 2.7}, "neighbours": {"Ti1": "3 S (1 at 2.46 and 2 at 2.47 Å), 3 Te (1 at 2.86 and 2 at 2.89 Å) and 1 Ti at 3.14 Å [TiS₃Te₃ octahedron, angles 81 to 99°]", "Ti2": "1 S at 2.40 Å, 5 Te (2 at 2.74, 2 at 2.77 and 1 at 3.17 Å) and 2 Ti at 3.24 Å [TiSTe₅ octahedron, uneven bonds, angles 81 to 101°]", "Ti3": "2 S at 2.43 Å (101° apart), 4 Te (1 at 2.70, 1 at 2.78 and 2 at 3.06 Å) and 3 Ti (1 at 3.14 and 2 at 3.24 Å) [TiS₂Te₄ octahedron, uneven bonds, angles 76 to 101°]", "Te1": "4 Ti (2 at 2.77, 1 at 2.86 and 1 at 3.17 Å)", "Te2": "3 Ti (1 at 2.70 and 2 at 2.74 Å)", "Te3": "5 Ti (1 at 2.78, 2 at 2.89 and 2 at 3.06 Å)", "S": "6 Ti at 2.40 to 2.47 Å"}, "lowest_mixture_of_other_formulas": [{"formula": "Ti5Te8", "space_group": "C2/m", "share_of_atoms": 0.464, "formation_energy_eV_per_atom": -0.856, "structure_is_from": "the Materials Project"}, {"formula": "TiS", "space_group": "P-6m2", "share_of_atoms": 0.286, "formation_energy_eV_per_atom": -1.651, "structure_is_from": "the Materials Project"}, {"formula": "Ti3Te4", "space_group": "C2/m", "share_of_atoms": 0.25, "formation_energy_eV_per_atom": -0.864, "structure_is_from": "the Materials Project"}], "energy_above_that_mixture_meV_per_atom": 89}, "structure": {"cell": {"a": 7.746, "b": 3.745, "c": 10.867, "beta": 90.38}, "sites": [["Ti", "2e", 0.0945, 0.25, 0.3884], ["Ti", "2e", 0.1284, 0.25, 0.8348], ["Ti", "2e", 0.6897, 0.25, 0.37], ["Te", "2e", 0.1287, 0.25, 0.1269], ["Te", "2e", 0.6196, 0.25, 0.1261], ["Te", "2e", 0.622, 0.25, 0.6207], ["S", "2e", 0.1124, 0.25, 0.6145]], "relaxed_in": "r²SCAN", "before_relaxation": {"source": "a calculated one from the Alexandria database", "space_group": "P2_1/m", "cell": {"a": 7.764, "b": 3.695, "c": 10.773, "beta": 90.85}, "sites": [["Ti", "2e", 0.0866, 0.25, 0.385], ["Ti", "2e", 0.1257, 0.25, 0.834], ["Ti", "2e", 0.6872, 0.25, 0.3721], ["Te", "2e", 0.1333, 0.25, 0.1225], ["Te", "2e", 0.6185, 0.25, 0.1244], ["Te", "2e", 0.6193, 0.25, 0.6252], ["S", "2e", 0.1172, 0.25, 0.6122]]}}, "notes_on_the_results": {"notes": ["Through its 3 Te and 3 S, Ti1 shares edges with 10 Ti, and corners with 6 Ti (Ti–S/Te–Ti 175 to 180°). Through its 5 Te and 1 S, Ti2 shares edges with 8 Ti, and corners with 2 Ti (Ti–S/Te–Ti 175 to 180°). Through its 4 Te and 2 S, Ti3 shares edges with 10 Ti, and corners with 4 Ti (Ti–S/Te–Ti 177°).", "The strongest bonds, judged by their lengths, form a three-dimensional network, which would be layers without the Ti–Te bonds of 3.17 Å or more.", "The formation energy is relative to ω-Ti (lower in r²SCAN than its usual form), trigonal Te and orthorhombic S₈.", "The magnetic order is undecided, since the lowest states are too close to rank with confidence."]}, "run_times": {"relaxation_and_ground_state": ["The learned potential PET-MAD, first guess at the structure, which DFT may not use (14 atoms): 13 s on 4 vCPUs (AMD EPYC).", "r²SCAN single point (14 atoms, 30 k-points, spin-polarised): 38 s on 4 vCPUs (AMD EPYC).", "r²SCAN single point, 6 runs (14 atoms, 120 k-points, spin-polarised, light settings): 32 s to 4.3 min each on 16 vCPUs (AMD EPYC), summing to 13 min.", "r²SCAN relaxation, 6 runs (14 atoms): from 19 s (120 k-points, 7 steps) to 74 s (120 k-points, spin-polarised, 7 steps) on 16 vCPUs (AMD EPYC), summing to 4.7 min.", "r²SCAN single point (14 atoms, 120 k-points, light settings): 12 s on 4 vCPUs (AMD EPYC).", "r²SCAN single point, 46 runs: from 9 s (14 atoms, 120 k-points, spin-polarised, light settings) to 56 s (28 atoms, 160 k-points, spin-polarised) on 16 vCPUs (AMD EPYC), summing to 16 min.", "r²SCAN relaxation (14 atoms, 120 k-points, spin-polarised, 8 steps): 9.1 min on 16 vCPUs (AMD EPYC).", "r²SCAN single point with band energies (14 atoms, 320 k-points, bands at 214 k-points, spin-polarised): 50 s on 16 vCPUs (AMD EPYC).", "r²SCAN single point with density of states (14 atoms, 72 k-points, 576-point k-mesh for the density of states, spin-polarised): 27 s on 16 vCPUs (AMD EPYC).", "r²SCAN+SOC single point with density of states (14 atoms, 72 k-points, 576-point k-mesh for the density of states): 97 s on 16 vCPUs (AMD EPYC).", "Together these used 12 vCPU-hours."]}}